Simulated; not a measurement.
{"what": "Modifying a surface, as before an etch: added HCl, on GaN(0001), with OH on three in four of the top Ga atoms and H₂O on the rest", "coverage": "8 HCl molecules in the cell, which is 7.6 per nm², or 2/3 for each (1×1) cell of the unreconstructed face", "series": "The coverage changes, through 1, 2, 4, 6 and 8 in the cell.", "method": "Plane-wave PAW DFT in our DFT code, with a smooth cutoff centred on 570 eV, a Γ-centred 2×2 mesh, a dipole correction, and Gaussian smearing of 0.02 eV, extrapolated to zero. Slabs and gases were relaxed in r²SCAN+rVV10. RPBE, rev-vdW-DF2 and HSE06 are single points on the r²SCAN+rVV10 structures and lattice, and of those only rev-vdW-DF2 has dispersion. The cell keeps the untreated lattice, so a modified layer can be strained. Energies have no zero-point, thermal or spin–orbit terms, and none is a barrier. Each slab's energy had a search for lower electronic states, spin-polarised ones included (a lighter one in HSE06). Each gas is the lowest of a few shapes, in each functional's own lowest spin, which needn't be the measured ground state.", "starting_surface": "Ga₄₈H₂₄N₄₈O₁₂, over 104.9 Å². The slab was cut from the bulk crystal, with 4 bilayers, and H on three in four of the back's N atoms, which fills its bands. The lowest 2 bilayers and those H are held. The top's arrangement is the lowest in DFT of several that annealing with the learned potential PET-MAD-S proposed. The slab is undoped, so the field of the crystal's spontaneous polarisation isn't screened by carriers.", "search": "Basin hopping with short anneals, on the learned potentials PET-MAD-XS and PET-MAD-S (1.6), which have no spin, tried 15,775 structures, with the added atoms on the surface, in its bonds and beneath it. From the lowest, 400 more were tried on another learned potential. In at least one round the lowest there didn't count, as part of its layer had come off or stood too high. The lowest structures at a neighbouring coverage (after a further search) and with other added elements were also tried here, first on a learned potential. The structure shown was missed by this coverage's own search, and found by a further search from a neighbouring coverage's lowest. The surface's own atoms could move, but none was added or lost. A structure didn't count if a molecule had come off (but for a hydride that hydrogen bonds hold), if two like added atoms had bonded, if one lay among the held atoms, or if it stood over 6 Å above the starting top. DFT calculated 28 of them and relaxed 12, with PET-MAD-S choosing the optimiser's steps. The lowest in this cell needn't be the real surface's form, nor one that it can reach.", "known_errors": "This surface's values haven't been checked against measurements. On elemental metals, r²SCAN+rVV10 overbound 14 measured adatoms by a mean 12% of their bonds (0.41 eV), and RPBE erred by 5%. Against nine measured enthalpies of reactions among main-group gases, the bare electronic energies were off by a mean 2% (0.16 eV) in r²SCAN+rVV10, 8% in RPBE, 5% in rev-vdW-DF2 and 2% in HSE06. Against four of tungsten's fluorides, which also lack spin–orbit coupling, r²SCAN+rVV10 overbound by a mean 7% (0.9 eV). Removal energies haven't been checked against measurements, and aren't etch rates. They can jump by several eV between coverages, with how well the hole heals. Of about 1,600 whose remaining atoms another calculation also reached, a fifth were over 10% lower with the rest in its lowest known form. RPBE's removal energies can be far below the others'. In one test each on Si, TiN and HfO₂, relaxing the slabs in RPBE at its own volume raised them by 1, 5 and 19% (up to 0.65 eV), which closed under a fifth of that difference. A second search, twice as hard and from another seed, ended over 0.05 eV a cell above or below the first in 3 of 78 plain overlayers, and in 33 of 76 rebuilt layers. Those 33 differed by a median 3% of the mean reaction energy (0.04 eV), and four by over 10%. On the same structures and one k-point, VASP differed from our DFT code by a mean 0.7% in both 173 reaction energies (0.01 eV) and 100 removal energies (0.03 eV). Lower structures can still have been missed. A rebuilt layer's shift of levels depends on the structure that its search ended in, which all the methods share. In 76 such layers a second search moved it by a mean 22% (0.24 eV) in r²SCAN+rVV10, and by up to 2 eV, with a change of sign. It moved 78 plain overlayers' shifts by a mean 4%, and seven of those by 0.05 to 0.5 eV.", "lowest_structure_in_r²SCAN+rVV10": "Back bonds broken in the cell: 8. Added atoms that lie beneath a neighbour, other than H on N, O or a halogen: 0. Atoms other than H, N, O, S and halogens that lie over 1.2 Å from the starting places that they best match: 2 Ga (up to 4.7 Å; 2 lifted by over 1.5 Å, and at most 3.1). Still whole: 0 of the 8 HCl. New bonds to the starting surface's terminal groups aren't counted, though those can take part. Formed, and still on the surface: 1 H₂O and 1 NH₄⁺.", "reaction_energies_eV (negative is downhill)": [{"reaction": "HCl(g) → HCl(surface, split or whole)", "mean_from_the_starting_surface": {"r²SCAN+rVV10": -1.34, "RPBE": -0.81, "rev-vdW-DF2": -1.19, "HSE06": -1.11}, "methods_on_its_sign": "they agree", "mean_from_6_to_8_in_the_cell": {"r²SCAN+rVV10": -0.95, "RPBE": -0.62, "rev-vdW-DF2": -0.91, "HSE06": -0.78}}], "taking_off_an_atom": {"about": "The energy to take one atom of the surface into the gas, alone or with ligands from within 5 Å. PET-MAD-S ranked up to 12 unlike atoms that have enough within that reach, mostly with only their own and the nearest others, and DFT relaxed what the easiest of those left behind. That had no further search, so each value is an upper bound on its reaction's energy in this cell. A lone atom was taken from a modified site. Bonds and moves are net changes, since a like atom can drop into the hole. Only these products were tried.", "from_this_surface": [{"leaves_as": "GaCl₃(g)", "its_unpaired_electrons_in_r²SCAN+rVV10": 0, "energy_eV": {"RPBE": 1.0, "rev-vdW-DF2": 3.07, "HSE06": 2.5}, "methods_on_the_sign": "they agree", "bonds_cut": {"Ga–O": 4, "Ga–Cl": 1}, "net_bonds_gained_by_the_rest": {"Ga–O": 1}, "its_ligands": "It had 2 of its 3 ligands, and took 1 from other atoms.", "atoms_tried": 2}, {"leaves_as": "NH₃(g)", "its_unpaired_electrons_in_r²SCAN+rVV10": 0, "energy_eV": {"RPBE": 1.37, "rev-vdW-DF2": 1.67, "HSE06": 1.61}, "methods_on_the_sign": "they agree", "bonds_cut": {"N–H": 1}, "net_bonds_gained_by_the_rest": {"Cl–H": 1}, "its_ligands": "It had 3 of its 3 ligands already.", "atoms_tried": 1, "largest_move_of_the_rest_Å": 3.95}]}, "the_modified_layer": {"about": "All in r²SCAN+rVV10, as means over each group. For the surface's own atoms, two numbers are the values before and after the modification. Bonds are judged by distance. A back bond joins two of the starting surface's atoms, other than H and terminal groups, and counts as broken once it's 25% longer or another atom has gone into it. ICOHP (more negative for a stronger covalent bond, and not a bond energy) and the bond order ICOBI come from our DFT code's own, still provisional projection, and compare only between bonds of the same elements. Bader's charges are left out where their basins are in doubt. Löwdin's depend on the projection, and show only trends. The starting surface already has atoms like the added ones, so which count as added, here and in the structure, goes only by matching their places, and differs from the net change. That also counts any contact that has only slipped across our limit for a bond, with hardly a move.", "added_atoms": [{"atoms": "7 Cl, bonded to 1 Ga", "height_over_those_Å": 1.64, "Bader_charge_e": -0.64, "Löwdin_charge_e": -0.31, "Cl–Ga": {"length_Å": 2.227, "range_Å": [2.15, 2.29], "ICOHP_eV": -6.16, "ICOBI": 0.75}}, {"atoms": "1 Cl, held by hydrogen bonds alone", "Bader_charge_e": -0.75, "Löwdin_charge_e": -0.6}, {"atoms": "7 H, bonded to 1 N", "height_over_those_Å": 0.21, "Bader_charge_e": 0.44, "Löwdin_charge_e": 0.33, "H–N": {"length_Å": 1.028, "ICOHP_eV": -8.93, "ICOBI": 0.81}}, {"atoms": "1 H, bonded to 1 O", "height_over_those_Å": 0.43, "Bader_charge_e": 0.59, "Löwdin_charge_e": 0.44, "H–O": {"length_Å": 0.961, "ICOHP_eV": -9.11, "ICOBI": 0.81}}], "net_change_in_the_count_of_H_atoms, by_their_bonds_to_atoms_other_than_H": {"H on N": 8}, "lowest_and_highest_added_atom_over_the_starting_top_Å": [-2.71, 4.8], "mean_distance_to_the_nearest_like_added_atom_Å": {"H": 2.23, "Cl": 3.41}, "the_surface's_atoms": [{"atoms": "3 Ga, bonded to 1 Cl of the added atoms", "rise_Å": 0.01, "Bader_charge_e": [1.74, 1.69], "change_of_Löwdin_charge_e": -0.13, "back_bonds_an_atom": {"before": 3.0, "kept": 2.7, "broken": 0.3}, "kept_back_bonds": {"to": "N", "length_Å": [1.938, 1.947], "ICOHP_eV": [-5.75, -5.53], "ICOBI": [0.67, 0.652]}}, {"atoms": "2 lifted Ga, bonded to 2 Cl of the added atoms", "rise_Å": 3.07, "Bader_charge_e": [1.74, 1.94], "change_of_Löwdin_charge_e": -0.01, "back_bonds_an_atom": {"before": 3.0, "kept": 0.0, "broken": 3.0}}, {"atoms": "4 N, bonded to 1 H of the added atoms", "rise_Å": -0.02, "Bader_charge_e": [-1.66, -1.5], "change_of_Löwdin_charge_e": 0.04, "back_bonds_an_atom": {"before": 4.0, "kept": 3.0, "broken": 1.0}, "kept_back_bonds": {"to": "Ga", "length_Å": [1.937, 1.94], "ICOHP_eV": [-5.79, -5.64], "ICOBI": [0.674, 0.644]}}, {"atoms": "1 lifted N, bonded to 3 H of the added atoms", "rise_Å": 5.09, "Bader_charge_e": [-1.66, -1.12], "change_of_Löwdin_charge_e": 0.3, "back_bonds_an_atom": {"before": 4.0, "kept": 0.0, "broken": 4.0}}, {"atoms": "1 lifted O, bonded to 1 H of the added atoms", "rise_Å": 4.94, "Bader_charge_e": [-1.26, -1.18], "change_of_Löwdin_charge_e": 0.08}], "broken_back_bonds_in_the_cell": 8, "held_by_hydrogen_bonds_alone": {"NH₄⁺": 1, "H₂O": 2, "Cl⁻": 1}}, "levels_eV": {"about": "The edges are the highest filled and lowest empty levels on the mesh, from the vacuum over the top face. The whole slab's are often states of its untreated back, so the upper half's take only levels with a third or more of their weight above about the starting slab's middle, and can jump by 1 eV or more as a level crosses that share. They are a thin slab's, which may be surface states, and aren't the bulk's ionisation energy or electron affinity.", "edges": {"r²SCAN+rVV10": {"before": {"whole_slab": [-6.54, -3.9], "upper_half": [-6.54, -3.06]}, "after": {"whole_slab": [-7.19, -5.16], "upper_half": [-7.19, -4.25]}}, "HSE06": {"before": {"whole_slab": [-7.14, -3.73], "upper_half": [-7.14, -2.93]}, "after": {"whole_slab": [-7.81, -5.03], "upper_half": [-7.81, -4.15]}}}, "rise_of_the_vacuum_level_over_the_held_atoms'_potential": {"RPBE": 1.28, "rev-vdW-DF2": 1.2, "HSE06": 1.33}}, "other_structures": {"others_that_r²SCAN+rVV10_relaxed_to_within_0.01_to_0.2_eV_a_cell": 1, "some_with_other_sites_or_bonds (which needn't be the next lowest)": [{"r²SCAN+rVV10_energy_above_this_one_eV_a_cell": 0.67, "added_atoms": "6 Cl bonded to 1 Ga; 5 H bonded to 1 N; 3 H bonded to 1 O; 1 Cl bonded to 1 Ga, with at least one of those over 0.6 Å above it; 1 Cl held by hydrogen bonds alone. Broken bonds of the surface's own: 8."}, {"r²SCAN+rVV10_energy_above_this_one_eV_a_cell": 2.18, "added_atoms": "8 Cl bonded to 1 Ga; 5 H bonded to 1 N; 3 H bonded to 1 O. Broken bonds of the surface's own: 6."}, {"r²SCAN+rVV10_energy_above_this_one_eV_a_cell": 3.29, "added_atoms": "8 H bonded to 1 O; 5 Cl bonded to 1 Ga; 3 Cl held by hydrogen bonds alone. Broken bonds of the surface's own: 0."}]}, "structure": {"about": "Relaxed in r²SCAN+rVV10, in Cartesian Å, and without its 57 deepest atoms.", "cell": [[11.006, 0.0, 0.0], [-5.503, 9.531, 0.0], [0.0, 0.0, 31.0]], "added": ["H 2.11 5.86 18.54", "Cl 2.68 2.58 16.89", "H 1.46 0.95 16.29", "H -4.37 8.80 16.27", "Cl 7.86 2.14 15.95", "Cl -0.34 9.53 15.65", "Cl 3.26 8.31 15.59", "Cl 5.99 6.25 15.58", "H 1.22 0.12 14.84", "Cl 1.97 3.03 13.55", "Cl -1.12 5.02 13.53", "Cl 10.04 1.47 13.53", "H 0.08 7.86 11.17", "H -1.51 8.80 11.16", "H 6.97 5.44 11.08", "H -4.03 7.29 11.02"], "others": ["H 2.70 4.49 18.13", "O 2.86 5.45 18.11", "H 2.86 5.58 16.54", "H 4.37 2.86 15.90", "H -0.08 0.32 15.88", "N 0.93 0.17 15.84", "H 5.67 3.76 15.82", "O 2.84 5.40 15.54", "H 2.77 4.42 15.49", "O 5.12 3.15 15.29", "Ga 6.29 1.59 14.48", "Ga 4.03 6.52 14.43", "H 2.21 9.19 13.85", "H -0.75 8.54 13.84", "H 1.56 6.43 13.82", "H 4.81 4.22 13.79", "H 7.82 3.41 13.76", "H 3.92 1.80 13.62", "H 5.72 8.09 13.39", "H -2.86 8.71 13.36", "H -1.21 7.15 13.30", "O 7.14 0.21 13.28", "O 4.50 4.97 13.24", "O 7.08 3.06 13.24", "O -3.71 9.16 13.21", "O 2.28 6.61 13.20", "O 4.76 1.63 13.16", "O 4.88 7.68 13.10", "O -1.14 8.09 13.05", "Ga 7.34 0.02 11.45", "Ga 1.79 0.06 11.42", "Ga 4.58 4.78 11.41", "Ga 7.35 3.12 11.40", "Ga 1.90 6.33 11.40", "Ga 1.83 3.19 11.38", "Ga 10.09 1.59 11.38", "Ga -0.96 4.83 11.35", "Ga 4.61 1.62 11.33", "Ga 4.59 7.93 11.30", "N 0.91 4.79 10.78", "N 9.17 3.18 10.76", "N 1.01 7.93 10.75", "N 3.66 9.52 10.75", "N 0.91 1.62 10.74", "N 6.39 4.67 10.74", "N 3.67 3.21 10.73", "N 6.43 1.56 10.72", "N 3.60 0.10 10.71", "N 3.69 6.34 10.70", "N -4.60 8.05 10.64", "O -1.84 6.26 10.62", "Ga 0.91 4.77 8.81", "Ga 0.90 7.94 8.80", "Ga -1.84 6.35 8.80", "Ga -1.84 3.18 8.80", "Ga 3.66 9.53 8.79", "Ga 0.92 1.59 8.79", "Ga 3.67 3.19 8.79", "Ga 6.43 4.77 8.78", "Ga 6.42 1.58 8.78", "Ga -1.84 9.53 8.77", "Ga 3.67 6.35 8.77", "Ga -4.57 7.95 8.73", "N -0.92 7.94 8.15", "N 1.83 3.18 8.15", "N 10.08 1.59 8.15", "N 4.58 1.59 8.15", "N 1.83 6.36 8.15", "N -0.91 4.76 8.14", "N 7.34 3.18 8.14", "N 1.83 9.52 8.14", "N 4.58 7.95 8.14", "N 7.34 6.35 8.14", "N 4.60 4.76 8.14", "N 1.84 0.02 8.12"]}, "run_times": ["r²SCAN+rVV10 relaxation of the starting surface in our DFT code, with other functionals' single points (132 atoms): 542 s on 16 vCPUs (AMD EPYC).", "r²SCAN+rVV10 relaxations of a gas in our DFT code, with other functionals' single points, 3 runs (2 to 4 atoms): 56 to 291 s each on 8 vCPUs (AMD EPYC).", "relaxations with the treatment undone, on the learned potential PET-MAD-S (1.6): 20 s on 16 vCPUs (Intel Xeon 6975P-C).", "HSE06 single points in our DFT code, from r²SCAN+rVV10's states (132 atoms): 793 s on 32 vCPUs (AMD EPYC).", "basin hopping on the learned potentials PET-MAD-XS and PET-MAD-S (1.6), 4 runs (148 atoms): 3,958 to 11,787 s each on 16 vCPUs (AMD EPYC).", "random changes to structures, with no calculation, 2 runs: 8 to 9 s each on 4 vCPUs (AMD EPYC).", "relaxations with a learned potential, and not DFT, 5 runs (148 atoms): 1 to 57 s each on one shared H100.", "r²SCAN+rVV10 relaxations of a coverage's candidates in our DFT code, with other functionals' single points, 3 runs (148 atoms): 1,398 to 1,723 s each on 16 vCPUs (AMD EPYC, Intel Xeon 6975P-C).", "r²SCAN+rVV10 relaxations of the surfaces that products leave behind, in our DFT code, with other functionals' single points (144 atoms): 2,380 s on 16 vCPUs (AMD EPYC 9755).", "HSE06 single points in our DFT code, from r²SCAN+rVV10's states (148 atoms): 101 s on one H100."]}